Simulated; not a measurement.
{"material": "amorphous Al₇₅Si₁₆Y₉ oxynitride with 39% N", "nominal_atomic_percent": {"Al": 32.3, "N": 22.21, "O": 34.73, "Si": 6.89, "Y": 3.88}, "how_its_cells_were_made": "The learned potential PET-MAD-S 1.6 cooled 6 melts of about 101 atoms (starting temperature 3400 to 4100 K) at 75 to 90 K/ps, with its pressure corrected to DFT's, to 45% of their starting temperature, and then to 300 K in a few ps. VASP, in r²SCAN+rVV10 without spin, then relaxed each glass's atoms and volume at 0 K. Springs kept the hot anions from pairing. So fast a quench leaves more disorder than a real glass has, and the composition may really crystallise or unmix.", "cells": 6, "density": {"method": "The volume that VASP's r²SCAN+rVV10 gave after the learned potential's quench.", "known_error": "It was 4% from the measured density (root mean square) in 45 oxide glasses and dense films.", "g_per_cm3": 3.29}, "thermal_conductivity": {"method": "Calculated by the harmonic theory of Allen and Feldman, in r²SCAN+rVV10 without spin, by our plane-wave PAW DFT code. That relaxed each cell's atoms again at its volume, to 0.003 eV/Å, and found its force constants by perturbation theory, at 500 eV and Γ. They were interpolated to 4×4×4 wavevectors, with the long-ranged forces of the Born charges. A mode's diffusivity sums its couplings to the others by the heat flux, and we gave that sum's delta function a Gaussian's standard deviation of 1.5 to 1.6 meV, which is four spacings of the lower half of the modes. The modes have Bose–Einstein statistics, and the structure is frozen at every temperature. Anharmonicity, the long free paths of sound waves, any electrons' heat and a film's interfaces are left out.", "known_error": "It usually reads low, and it failed its check on films. For about 55 bulk oxide glasses at room temperature, it gave a median 0.8 of the measured value, and 0.65 to 1.1 for eight in ten. About a quarter of those were measured as diffusivities, which we multiplied by our own heat capacities. For 19 oxide and nitride films the median was 0.8 too, but that range was 0.5 to 1.6, and it predicted the changes between one laboratory's films no better than assuming none. In–Zn and In–Ga–Zn oxides read 0.45 to 0.75, and no oxide of Hf or Zr could be checked. Other temperatures are nearly unchecked, and the cold values can be much lower still, as Si₃N₄'s was at 100 K.", "numerical_tests": "In tests on three to fourteen oxide cells each, other k-points, a higher cutoff or HSE06 moved the value at 300 K by under 2%. Twice the atoms moved Al₂O₃'s by 2%, and SiO₂'s by −1 ± 8%. VASP's force constants, with our own sum, agreed within 3% in two cells.", "at_300_k_w_per_m_k": 1.28, "its_standard_error_over_the_cells": 0.01, "by_cell_at_300_k_w_per_m_k": {"1": 1.25, "2": 1.22, "3": 1.29, "4": 1.3, "5": 1.3, "6": 1.29}, "thermal_diffusivity_at_300_k_mm2_per_s": 0.556, "by_temperature_w_per_m_k": {"100 K": 0.49, "150 K": 0.778, "200 K": 0.997, "250 K": 1.16, "300 K": 1.28, "400 K": 1.43, "500 K": 1.52, "600 K": 1.57}}, "minimum_thermal_conductivity": {"method": "Cahill and Pohl's formula, for comparison, with the speeds of sound from Voigt's averages of VASP's r²SCAN+rVV10 elastic constants. For those a learned potential proposed how the ions follow a strain.", "known_error": "For about 75 oxides and nitrides, the value at 300 K was a median 1.0 times the measured one, and 0.7 to 1.6 for eight in ten. Such cells' Young's moduli average about a fifth under the measured ones, so the speeds are probably a tenth low.", "longitudinal_and_transverse_speeds_km_per_s": [8.19, 4.55], "at_300_k_w_per_m_k": 1.4, "at_high_temperature_w_per_m_k": 1.9}, "thermodynamics": {"method": "Our harmonic sums over the same r²SCAN+rVV10 modes of our DFT code, at constant volume.", "known_error": "They weren't checked against measurements. They leave out anharmonicity, expansion, the glass transition and the configurational entropy.", "heat_capacity_j_per_g_k": {"100 K": 0.203, "150 K": 0.356, "200 K": 0.493, "250 K": 0.607, "300 K": 0.698, "400 K": 0.826, "500 K": 0.905, "600 K": 0.956}, "vibrational_entropy_at_300_k_j_per_k_and_mole_of_atoms": 13.2, "zero_point_energy_mev_per_atom": 92.6}, "vibrations": {"method": "Our sums over the same harmonic r²SCAN+rVV10 modes and Allen–Feldman diffusivities of our DFT code, with the cells pooled. A participation ratio is 1 where all atoms share a mode's energy equally.", "known_error": "They weren't checked against measurements. In four cells of various glasses, VASP's wavenumbers agreed within about 5 cm⁻¹ (root mean square). So small a cell describes the lowest band poorly, and overstates a localised mode's participation ratio.", "columns": ["per cent of the modes", "their mean diffusivity in mm²/s", "per cent of the conductivity at 300 K", "their mean participation ratio at Γ", "per cent of the infrared intensity at Γ, by the Born charges of every cell"], "by_wavenumber_per_cm": {"0 to 100": [2.5, 1.173, 8.3, 0.13, 0.5], "100 to 200": [10.6, 0.722, 20.8, 0.35, 2.0], "200 to 300": [14.4, 0.662, 23.9, 0.47, 4.2], "300 to 400": [14.1, 0.616, 19.6, 0.48, 6.9], "400 to 500": [11.9, 0.51, 11.8, 0.45, 9.2], "500 to 600": [11.1, 0.39, 7.1, 0.41, 12.6], "600 to 700": [10.5, 0.273, 3.8, 0.33, 19.1], "700 to 800": [9.5, 0.237, 2.4, 0.25, 19.7], "800 to 900": [8.0, 0.235, 1.6, 0.19, 14.0], "900 to 1000": [4.8, 0.219, 0.7, 0.12, 6.9], "1000 to 1100": [2.2, 0.151, 0.2, 0.05, 4.0], "1100 to 1200": [0.4, 0.043, 0.0, 0.03, 0.8], "1200 to 1300": [0.1, 0.02, 0.0, 0.02, 0.1]}}, "dielectric_response": {"method": "Perturbation theory in r²SCAN+rVV10 by our DFT code, on a shifted 2×2×2 mesh, with the ions' part from the harmonic modes at Γ. One soft mode can dominate that part in a cell, so these are medians over every cell.", "known_error": "These weren't themselves checked against measurements. In 356 oxide cells both constants were a median 2% above those of a method in VASP, whose static constant erred by about 25% against measured oxides. That one was 1.6 to 1.8 times too high for five of nine films with much La or Zr, and only 0.4 to 0.6 of the four highest measured constants, those of Nb₂O₅, SrTa₂O₆, LaLuO₃ and a bismuth borate.", "electronic_dielectric_constant": 3.46, "static_dielectric_constant": 10.2, "mean_born_charges_e": {"Al": 2.7, "N": -2.33, "O": -2.02, "Si": 3.05, "Y": 3.66}}, "run_times": ["r²SCAN+rVV10 relaxation, perturbation theory with a field and Allen–Feldman sums in our DFT code, 6 runs (100 to 102 atoms): 347 to 387 s each on 16 vCPUs (AMD EPYC)."]}